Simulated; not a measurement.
{"formula": "PbCu2O2", "space_group": "C2/c", "property": "infrared spectrum", "method": {"name": "r²SCAN, from the harmonic vibrations at Γ and the Born charges", "program": "dft", "known_error": "In our tests of r²SCAN on 200 measured infrared and Raman lines of 41 crystals, half of the frequencies were within 1.6% and nine in ten within 7%, soft ones worst, but no intensity was compared with a measurement."}, "notes": ["By symmetry, the optical modes are 4Ag + 5Bg, seen in Raman spectra alone; and 9Au + 9Bu, seen in infrared spectra alone.", "Only a few kinds of bond are examined in naming a mode's motion, so it may also stretch others.", "The lines are at their harmonic, transverse frequencies. Stability away from Γ wasn't calculated. Intensities are areas, averaged over directions and for a mole of the formula as it's written. A relative one has the largest as 100, and is null where symmetry forbids the line. Brackets give the direction of the field that is absorbed. Only the main shares of the kinetic energy are given.", "The values leave out spin–orbit coupling.", "The remaining notes are on the crystal's structure and ground state.", "r²SCAN binds monovalent Cu in oxides too weakly against divalent Cu and the metal, by about 0.1 eV for each Cu atom in our test against measurement. So it makes Cu₂O unstable against CuO and Cu, though the real one is stable.", "r²SCAN puts Cu's and Ag's filled d levels too high, so such a compound's gap is typically 0.8 to 1.5 eV too narrow, and can close.", "With spin–orbit coupling a gap in r²SCAN is usually too narrow, so it needn't be nearer the real one than the gap without."], "caution": "Some of these results are doubtful; see the notes after them.", "structure": {"cell": {"a": 8.125, "b": 8.349, "c": 6.013, "beta": 132.51}, "sites": [["Pb", "4e", 0, 0.3769, 0.25], ["Cu", "4a", 0, 0, 0], ["Cu", "4c", 0.25, 0.25, 0], ["O", "8f", 0.1709, 0.1803, 0.2074]], "relaxed_in": "r²SCAN", "starting_structure": "a measured one from the Crystallography Open Database"}, "values": {"infrared_active_lines": 18, "strongest_line_cm-1": 322, "its_intensity_km_per_mol": 533, "total_intensity_km_per_mol": 2214, "highest_polar_longitudinal_frequency_cm-1": 626, "lines": [{"frequency_cm-1": 31, "symmetry": "Bu (⊥ b)", "relative_intensity": 1, "raman_active": false, "kinetic_energy": "Cu 73%, Pb 17%"}, {"frequency_cm-1": 66, "symmetry": "Au (∥ b)", "relative_intensity": 0, "raman_active": false, "kinetic_energy": "Cu 89%"}, {"frequency_cm-1": 67, "symmetry": "Bg", "relative_intensity": null, "raman_active": true, "kinetic_energy": "Pb 96%"}, {"frequency_cm-1": 79, "symmetry": "Bu (⊥ b)", "relative_intensity": 14, "raman_active": false, "kinetic_energy": "Cu 62%, Pb 35%"}, {"frequency_cm-1": 84, "symmetry": "Au (∥ b)", "relative_intensity": 0, "raman_active": false, "kinetic_energy": "Cu 98%"}, {"frequency_cm-1": 94, "symmetry": "Bg", "relative_intensity": null, "raman_active": true, "kinetic_energy": "Pb 98%"}, {"frequency_cm-1": 102, "symmetry": "Au (∥ b)", "relative_intensity": 1, "raman_active": false, "kinetic_energy": "Cu 90%"}, {"frequency_cm-1": 109, "symmetry": "Bu (⊥ b)", "relative_intensity": 0, "raman_active": false, "kinetic_energy": "Cu 91%"}, {"frequency_cm-1": 112, "symmetry": "Ag", "relative_intensity": null, "raman_active": true, "kinetic_energy": "Pb 98%"}, {"frequency_cm-1": 115, "symmetry": "Bu (⊥ b)", "relative_intensity": 2, "raman_active": false, "kinetic_energy": "Cu 81%, Pb 19%"}, {"frequency_cm-1": 122, "symmetry": "Au (∥ b)", "relative_intensity": 2, "raman_active": false, "kinetic_energy": "Cu 87%"}, {"frequency_cm-1": 137, "symmetry": "Bu (⊥ b)", "relative_intensity": 0, "raman_active": false, "kinetic_energy": "Cu 90%"}, {"frequency_cm-1": 141, "symmetry": "Au (∥ b)", "relative_intensity": 1, "raman_active": false, "kinetic_energy": "Cu 78%, O 16%"}, {"frequency_cm-1": 197, "symmetry": "Au (∥ b)", "relative_intensity": 2, "raman_active": false, "kinetic_energy": "Cu 68%, O 27%"}, {"frequency_cm-1": 199, "symmetry": "Bu (⊥ b)", "relative_intensity": 28, "raman_active": false, "kinetic_energy": "Cu 66%, O 25%"}, {"frequency_cm-1": 257, "symmetry": "Bg", "relative_intensity": null, "raman_active": true, "kinetic_energy": "O 95%"}, {"frequency_cm-1": 294, "symmetry": "Ag", "relative_intensity": null, "raman_active": true, "kinetic_energy": "O 99%"}, {"frequency_cm-1": 322, "symmetry": "Bu (⊥ b)", "relative_intensity": 100, "raman_active": false, "kinetic_energy": "O 86%"}, {"frequency_cm-1": 369, "symmetry": "Au (∥ b)", "relative_intensity": 64, "raman_active": false, "kinetic_energy": "O 94%"}, {"frequency_cm-1": 461, "symmetry": "Bg", "relative_intensity": null, "raman_active": true, "kinetic_energy": "O 100%", "motion": "stretches Cu–O"}, {"frequency_cm-1": 482, "symmetry": "Ag", "relative_intensity": null, "raman_active": true, "kinetic_energy": "O 99%", "motion": "stretches Cu–O"}, {"frequency_cm-1": 517, "symmetry": "Bg", "relative_intensity": null, "raman_active": true, "kinetic_energy": "O 100%", "motion": "stretches Cu–O"}, {"frequency_cm-1": 528, "symmetry": "Ag", "relative_intensity": null, "raman_active": true, "kinetic_energy": "O 100%", "motion": "stretches Cu–O"}, {"frequency_cm-1": 537, "symmetry": "Bu (⊥ b)", "relative_intensity": 96, "raman_active": false, "kinetic_energy": "O 70%, Cu 30%", "motion": "stretches Cu–O"}, {"frequency_cm-1": 547, "symmetry": "Au (∥ b)", "relative_intensity": 37, "raman_active": false, "kinetic_energy": "O 72%, Cu 28%", "motion": "stretches Cu–O"}, {"frequency_cm-1": 590, "symmetry": "Bu (⊥ b)", "relative_intensity": 32, "raman_active": false, "kinetic_energy": "O 74%, Cu 26%", "motion": "stretches Cu–O"}, {"frequency_cm-1": 610, "symmetry": "Au (∥ b)", "relative_intensity": 33, "raman_active": false, "kinetic_energy": "O 76%, Cu 24%", "motion": "stretches Cu–O"}]}, "ground_state": {"method": "r²SCAN", "program": "dft", "energy_above_hull_meV_per_atom": 15, "magnetic_order": "none"}, "notes_on_the_results": {"notes": ["The second strongest line, at 537 cm⁻¹, is 96% as strong as the strongest, so a small error could make them change places.", "The Born charges, as means over directions and each element's atoms, are 3.28 for Pb, 0.63 for Cu and −2.27 for O. A line's dipole needn't follow from the mean Born charges, since their principal values run from −0.18 to 1.53 for Cu and from −2.82 to −1.58 for O."]}, "run_times": {"this_property": ["r²SCAN DFPT Γ-point phonons, permittivity and Born charges with their ground state (10 atoms, 144 k-points, further k-points of its own for the field's response): 67 s on 16 vCPUs (AMD EPYC).", "r²SCAN DFPT Γ-point phonons with their ground state (10 atoms, 576 k-points): 88 s on 16 vCPUs (AMD EPYC).", "Together these used 41 vCPU-minutes."]}}